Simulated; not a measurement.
{"formula": "Gd(CN2)Cl", "space_group": "P2_1/m", "property": "effective masses", "method": {"name": "r²SCAN without spin–orbit coupling or phonons, as the bare bands' conductivity masses, averaged over each edge's carriers at 300 K", "program": "The DFT code and BoltzTraP2 26.3.1"}, "notes": ["A carrier's mass is the harmonic mean over directions.", "The distance to the next band is the least at one k-point, among the states within 0.1 eV of the edge.", "The masses are averaged over magnetic domains.", "Spin–orbit coupling on its heavy atoms can change the masses markedly.", "The moments are held in their order, which a real crystal may have lost at 300 K. Another order, even of nearly the same energy, can halve or double a heavy mass.", "Values are capped at 50 mₑ. A heavier mass is only rough, and the interpolation's noise can make it far too light.", "The remaining notes are on the crystal's structure and ground state.", "The gap in r²SCAN is typically 20 to 30% too narrow, by our tests.", "r²SCAN can choose the wrong magnetic order, or give one to a crystal that really has none."], "caution": "Some of these results are doubtful; see the notes after them.", "values": {"electron_mass_mₑ": "over 50", "electron_masses_by_direction_mₑ": {"at 9° from [10−1]": "over 50", "along b": "over 50", "at 23° from the normal to the bc plane": "over 50"}, "electron_density_of_states_mass_mₑ": 46, "effective_density_of_conduction_states_at_300_K_per_cm3": 7.8e+21, "distance_to_the_next_conduction_band_of_its_spin_eV": 0.0, "hole_mass_mₑ": 2.7, "hole_masses_by_direction_mₑ": {"at 23° from a": 1.3, "at 7° from [101]": 6.1, "along b": 6.4}, "hole_density_of_states_mass_mₑ": 5.2, "effective_density_of_valence_states_at_300_K_per_cm3": 3e+20, "distance_to_the_next_valence_band_of_its_spin_eV": 0.06}, "structure": {"cell": {"a": 5.32, "b": 3.75, "c": 7.397, "beta": 98.35}, "sites": [["Gd", "2e", 0.1607, 0.25, 0.234], ["C", "2e", 0.3522, 0.25, 0.8574], ["N", "2e", 0.1267, 0.25, 0.8825], ["N", "2e", 0.5734, 0.25, 0.837], ["Cl", "2e", 0.7522, 0.25, 0.4667]], "relaxed_in": "r²SCAN", "starting_structure": "a calculated one, made by putting other elements into a structure from the Materials Project or the Crystallography Open Database and relaxing it with the learned potential PET-OMat"}, "ground_state": {"method": "r²SCAN", "program": "dft", "energy_above_hull_meV_per_atom": 0, "magnetic_order": "antiferromagnetic"}, "notes_on_the_results": {"notes": ["Electrons: 100 mₑ at 9° from [10−1], 130 along b and 170 at 23° from the normal to the bc plane, with a harmonic mean of 130. Their density-of-states mass, with all bands and valleys, is 45.8 mₑ. At the edge's own wavevector, the next band of its spin lies 0.04 eV higher. Among the states within 0.1 eV of the edge, that vertical distance falls to zero.", "The conduction bottom is probably gadolinium's empty 4f level, as it chiefly was in 161 of the 162 similar crystals with such heavy electrons whose edges we analysed. The electrons' masses then depend strongly on where that level falls, and in one repeat a second code's was nearly three times as heavy.", "The magnetic cell is twice as large as the crystal's primitive cell. That folds the bands, so the next band can be the same one, brought from another wavevector.", "A check of the slopes at some points suggests that the interpolation makes the electrons about 8% too heavy."], "on_the_method": {"known_error": "We have no test on magnets or on bands as narrow as its electrons', whose masses depend strongly on the functional, and whose real carriers often hop as small polarons."}}, "run_times": {"this_property": ["r²SCAN single point with band energies, 6 runs (20 atoms, 144 k-points, spin-polarised): from 31 s (bands at 2 k-points) to 1.7 min (bands at 320 k-points) on 16 vCPUs, summing to 6.4 min.", "BoltzTraP2, band interpolation and Boltzmann transport (20 atoms, 34 bands, 642 irreducible k-points): 19 s on 4 vCPUs (AMD EPYC).", "Together these used 1.7 vCPU-hours."]}}